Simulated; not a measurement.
{"formula": "Ba5Ag4In", "space_group": "P4/mmm", "property": "orbital make-up of the electronic states", "method": {"name": "r²SCAN, with Löwdin's projections of the states", "program": "our DFT code", "known_error": "In our tests on 61 crystals, our DFT code and VASP agreed within 0.05 eV on a centre and 1 point on a share nine times in ten, but another choice of orbitals often changes a share by 10 to 60% of itself, and typically moves a centre by 0.1 eV, or by 0.3 for an early metal's d and 0.7 for a metal's p."}, "notes": ["Our DFT code projects the states on free atoms' orbitals, made orthogonal by Löwdin's method, and our own script averages over energy, so counts and shares are approximate.", "A shell's centre is the mean energy of the middle 80% of its filled states, over all its element's atoms, and its marks are the means around their 10% and 90% points. Its count includes its share of the bonds, so a formally empty shell has one too.", "Energies are from the Fermi level, and states are counted down to −12 eV, or −17 for Ba 5p, In 5s and In 5p. A shell may have gaps between its marks, so its centre is a mean and needn't be a level. Weight in a distant band can pull a mark far out, and the centre too.", "Densities of states are of both spins, and are converged to about 5%, except beside narrow peaks and in dips. Those at the Fermi level are averaged over about 0.1 eV, so beside a steep edge they take in its tail.", "The rest of the states lies in shells that aren't named, such as most elements' outer s, or in no orbital, as between the atoms. Most metals' empty p shells aren't projected on, so their neighbours' counts and shares take in part of that weight.", "The empty d shell of Ba is projected on for the shares, and not for the counts.", "The d shell of Ba is wide enough to take in part of the neighbours' states, so its weight at the Fermi level can be too high.", "These states are calculated without spin–orbit coupling, which would split Ba 5p and In 5p."], "structure": {"cell": {"a": 4.098, "c": 20.78}, "sites": [["Ba", "1a", 0, 0, 0], ["Ba", "2g", 0, 0, 0.1953], ["Ba", "2g", 0, 0, 0.3929], ["Ag", "2h", 0.5, 0.5, 0.0975], ["Ag", "2h", 0.5, 0.5, 0.2922], ["In", "1d", 0.5, 0.5, 0.5]], "relaxed_in": "r²SCAN", "starting_structure": "a calculated one from the Alexandria database"}, "values": {"filled_shells": {"Ba 5p": {"electrons_per_atom": 6.0, "centre_eV": -14.33, "lower_mark_eV": -14.7, "upper_mark_eV": -14.0}, "Ag 4d": {"electrons_per_atom": 9.9, "centre_eV": -4.86, "lower_mark_eV": -5.0, "upper_mark_eV": -4.7}, "In 5s": {"electrons_per_atom": 1.7, "centre_eV": -4.95, "lower_mark_eV": -5.7, "upper_mark_eV": -3.3}, "In 5p": {"electrons_per_atom": 2.8, "centre_eV": -0.91, "lower_mark_eV": -4.8, "upper_mark_eV": -0.2}}, "states_at_the_fermi_level_per_eV_per_atom": 0.86, "mean_states_per_eV_per_atom_in_ranges_from_the_fermi_level": {"−1.5 to 0 eV": 0.45, "−0.3 to 0 eV": 0.72, "0 to 0.3 eV": 0.94, "0 to 1.5 eV": 0.88}, "shares_at_the_fermi_level_percent": {"Ba 5d": 60, "In 5p": 10, "Ag 4d": 2, "In 5s": 1, "the rest": 28}, "states_at_the_fermi_level_per_eV_per_atom_of_its_element": {"Ba 5d": 1.04, "Ag 4d": 0.033, "In 5s": 0.047, "In 5p": 0.86}}, "ground_state": {"method": "r²SCAN", "program": "our DFT code", "energy_above_hull_meV_per_atom": 42, "magnetic_order": "none"}, "notes_on_the_results": {"notes": ["Within 1.5 eV of the Fermi level the density of states, per eV and atom and averaged over about 0.1 eV, is highest (1.28) at +1.20 eV. It stays above half of that from +0.68 to +1.43 eV. Within 1.5 eV of the Fermi level it is lowest (0.12) at the lower end of that range."]}, "run_times": {"this_property": ["Our DFT code, r²SCAN single point with density of states, 2 runs (10 atoms, 243 k-points, 1,024-point k-mesh for the density of states): 27 to 30 s each on 16 vCPUs (AMD EPYC).", "Of these, the runs added for the analysis of the shells (methods run: r²SCAN) used 7.2 vCPU-minutes.", "Of these, the runs added for the analysis of the Fermi level (methods run: r²SCAN) used 8.0 vCPU-minutes.", "A calculation may also rest on runs that weren't added for it."]}}